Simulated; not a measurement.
{"formula": "MoS2", "space_group": "P6_3/mmc", "property": "point defect", "of": {"defect": "Ir on Mo's site"}, "method": {"name": "r²SCAN+rVV10 supercell at one k-point, searched from several starting structures in PBEsol, corrected for its size, and set against HSE06's band edges, with the energies of the states that are stable or nearly so from a larger supercell of 114 atoms", "program": "VASP 6.6.1, with our DFT code for the band edges and the permittivity, and pydefect 0.10.1 for the correction", "known_error": "Twenty-nine levels of Ti to Cu, nearly all in tetrahedral semiconductors, were 0.2 eV from measured ones on average, but both in gaps of over 3.5 eV were 0.8 too high; formation energies were 0.5 eV off for Schottky and Frenkel pairs, nearly all in halides, and a like calculation of neutral oxygen vacancies was 0.8 eV off; those tests had no larger supercell and no 4d or 5d guest."}, "notes": ["Charges from +3 to −3 were calculated, in a supercell of 54 atoms whose images lie 9.5 Å apart. There, at one mean-value k-point, away from Γ, VASP relaxed 32 defect structures with PBEsol, and then, with r²SCAN+rVV10, the best at each charge that the defect held. A relaxation stops, often at its first step in the second functional, once it is predicted to gain under 4 meV more in the first or 8 meV in the second, and that gain is counted. One that runs out of steps may have up to 50 meV left. The size correction (after Kumagai and Oba) uses a static permittivity of 5.8 to 14.8 by axis.", "Where Ir has a partly filled d or f shell, its levels are less sure, since r²SCAN misplaces such a shell.", "Spin–orbit coupling is left out, though it is strong in the 5d shell of Ir, so any level or spin that involves that shell is less sure."], "caution": "Some of these results are doubtful; see the notes after them.", "structure": {"cell": {"a": 3.173, "c": 12.435}, "sites": [["Mo", "2c", "1/3", "2/3", 0.25], ["S", "4f", "1/3", "2/3", 0.6249]], "relaxed_in": "r²SCAN+rVV10", "starting_structure": "a measured one from the Crystallography Open Database"}, "values": {"host_band_gap_eV": 1.47, "stable_charges": [1, 0, -1], "transition_levels": [{"charges": "+1/0", "above_valence_band_eV": 0.58, "below_conduction_band_eV": 0.9}, {"charges": "0/-1", "above_valence_band_eV": 0.83, "below_conduction_band_eV": 0.64}], "formation_energy_with_fermi_level_at_valence_band_top_eV": {"+3": 3.02, "+2": 2.85, "+1": 2.44, "0": 3.01, "-1": 3.85, "-2": 5.34}, "formation_energy_with_fermi_level_in_mid_gap_eV": 3.01, "growth_for_these_energies": {"favours_the_defect": "most", "chemical_potentials_from_elements_at_0_K_eV": {"Ir": -0.4, "Mo": -1.78}, "in_equilibrium_with": ["solid IrS₂ from the Materials Project"]}, "unpaired_electrons": {"+1": 0, "0": 1, "-1": 0}, "capture_of_a_carrier": {"charge_before": -1, "captures": "hole", "zero_phonon_line_eV": 0.83, "relaxation_energy_eV": 0.18, "mean_phonon_energy_meV": 20, "huang_rhys_factor": null, "classical_barrier_to_nonradiative_capture_eV": 0.57, "emission_peak_if_radiative_eV": 0.65, "emission_width_at_300_K_eV": 0.24}}, "ground_state": {"method": "r²SCAN+rVV10", "program": "our DFT code", "energy_above_hull_meV_per_atom": 0, "magnetic_order": "none"}, "notes_on_the_results": {"notes": ["Aligned by the mean electrostatic potential, HSE06's valence-band top lies 0.28 eV below r²SCAN+rVV10's, and its conduction-band bottom 0.18 eV above r²SCAN+rVV10's, whose gap is 1.02 eV with the supercell's settings. Unless it is said below, a deep level stays put while those edges move, so its depth changes by that edge's shift.", "With r²SCAN+rVV10, VASP also relaxed the states that are stable or nearly so in a larger supercell, of 114 atoms whose images lie 13.8 Å apart, and corrected them likewise. That changed their energies by +0.21 eV at +2, +0.19 eV at +1, +0.13 eV at 0, +0.12 eV at −1 and +0.09 eV at −2. The results include those changes, while the structures, the relaxation that follows a capture and any other state's energy are the first cell's. Counting from the valence-band top, the first cell alone gave (+1/0) at 0.64 eV; (0/−1) at 0.84 eV. A still larger cell might move the formation energy by up to as much again, either way.", "At a charge of −1, it has 5 S at 2.30 to 2.41 Å and 1 Mo at 2.76 Å, where Mo had 6 S at 2.40 Å (of which 1 S is now 3.27 Å away), and lies 0.6 Å off the site. At a charge of 0, with one unpaired electron and 66% of the atoms' spin on two Mo and one Ir, it has 6 S at 2.35 to 2.39 Å, where Mo had 6 S at 2.40 Å, and lies 0.3 Å off the site. At a charge of +1, it has 6 S at 2.34 to 2.41 Å, where Mo had 6 S at 2.40 Å, and lies 0.3 Å off the site.", "At a charge of −1 the defect can capture a hole from the valence-band top, which frees 0.83 eV. The atoms then move, by 12.4 amu^½ Å in mass-weighted distance, and give 0.18 eV to phonons, so the emission peaks at 0.65 eV. By the forces that set off that motion, the phonons' mean energy is 20 meV, and so the Huang–Rhys factor is 9.4. That makes the band 0.14 eV wide at half its height in the cold, and 0.24 eV at 300 K. The two states' parabolas cross 0.57 eV up, which is the classical barrier to capture without light. Any error in HSE06's gap passes into these energies. Stiff modes rule the phonons' mean energy, and far softer ones the atoms' motion, so that Huang–Rhys factor can't be trusted. This isn't the light of a transition within Ir's own d or f shells, which wasn't calculated. In our tests in GaN, this method's emission peaks were 0.15 to 0.9 eV too low.", "These further numbers aren't settled. At a charge of 0 the search for a trapped hole found one that is bound by 0.68 eV, but only 22% of it lies on its leading atom. The distortion that traps the hole costs 0.11 eV, so that its light would peak at 0.68 eV.", "These numbers aren't settled, and are only for information. With the Fermi level at the valence-band top, the formation energy came out at 7.23 eV at a charge of −3.", "At a charge of +3 and +2, where it isn't stable, the last carriers may be the band's own, which only so small a cell holds near the defect. Each charge's spin was chosen at a k-point that splits degenerate levels, and in PBEsol unless another came close there, so a higher one may be the true one. Only the nearest neighbours are listed, so longer bonds may be left out.", "The functionals r²SCAN+rVV10, HSE06 and DD-RSH-CAM agree that this defect can turn positive (a donor level) or negative (an acceptor level), and that it is stable at a charge of +1, 0 and −1. A level counts here however deep it is, and needn't dope the crystal. Further charges may be stable in DD-RSH-CAM. Of the levels that can be compared, (+1/0) differs most: r²SCAN+rVV10, HSE06 and DD-RSH-CAM put it 39%, 34% and 32% of the way up their gaps, and differ by 7% of the gap. These results aren't independent: each hybrid starts from r²SCAN+rVV10's structures and spins and tries no other charge, and r²SCAN+rVV10 takes HSE06's band edges.", "Across a series of dopants on Mo's site in this crystal, r²SCAN+rVV10, HSE06 and DD-RSH-CAM agree on the trend of the levels that all three give as values. Among 20 dopants, 224 pairs of those levels have the same charges and lie at least 5% of the gap apart in some functional, and all three put 224 of these pairs in the same order. That leaves out any level that one of them doesn't settle, on which they may agree less. On whether a dopant can turn positive, negative, both or neither anywhere in the gap, they agree for 19 of the 20 whose stable charges all three give.", "The remaining notes are on the crystal's structure and ground state.", "At its size, the gap in r²SCAN+rVV10 is typically 20 to 40% too narrow, by our tests, and can be under half the real one."]}, "run_times": {"this_property": ["Our DFT code, r²SCAN single point, 2 runs (6 atoms): 4 s (98 k-points) and 9 s (432 k-points) on 4 vCPUs (Intel Xeon).", "Our DFT code, r²SCAN single point with band energies, 4 runs (6 atoms): from 7 s (98 k-points, bands at 8 k-points) to 11 s (98 k-points, bands at 79 k-points) on 4 vCPUs (Intel Xeon), summing to 34 s.", "Our DFT code, HSE06 single point with band energies (6 atoms, 243 k-points, bands at 4 k-points): 47 s on 16 vCPUs (Intel Xeon).", "Our DFT code, r²SCAN DFPT Γ-point phonons, permittivity and Born charges with their ground state (6 atoms, 243 k-points, further k-points of its own for the field's response): 12 s on 16 vCPUs (Intel Xeon).", "pydefect, finite-size charge corrections, 52 runs: 2 to 4 s each on 4 vCPUs, summing to 2.0 min.", "Its runs, timed or not, include those on the perfect crystal, and any on an element, but not those behind its hull of competing phases."]}}